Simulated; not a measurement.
{"formula": "PdZn5", "space_group": "Cmmm", "property": "plasma frequency and Fermi velocity", "method": {"name": "r²SCAN", "program": "The DFT code and BoltzTraP2 26.3.1", "known_error": "In our tests on 28 metals, its plasma frequencies missed the measured ones by 13% in the median and were mostly too high, most of all in the magnets Fe and FeSn, at 1.7 and 2.6 times the measured."}, "notes": ["BoltzTraP2 interpolated the bands from 1017 irreducible k-points. The sums over the Fermi surface are at 300 K, without spin–orbit coupling. The plasma frequency is Drude's, unscreened. All electrons are taken to have one mean free path λ, which isn't calculated. Correlations that make electrons heavier are left out."], "caution": "The crystal's structure or ground state is in some doubt; see the notes after the results.", "structure": {"cell": {"a": 3.804, "b": 11.564, "c": 3.787}, "sites": [["Pd", "2a", 0, 0, 0], ["Zn", "2c", 0.5, 0, 0.5], ["Zn", "4i", 0, 0.3335, 0], ["Zn", "4j", 0, 0.1681, 0.5]], "relaxed_in": "r²SCAN", "starting_structure": "a calculated one from the Alexandria database"}, "values": {"plasma_frequency_eV": 8.41, "rms_fermi_velocity_1e5_m_per_s": 12.5, "resistivity_times_mean_free_path_1e-16_ohm_m2": 9.01, "lowest_plasma_frequency_eV": 8.09, "highest_plasma_frequency_eV": 8.84, "resistivity_times_mean_free_path_along_best_axis_1e-16_ohm_m2": 8.5, "resistivity_times_mean_free_path_along_worst_axis_1e-16_ohm_m2": 9.32}, "ground_state": {"method": "r²SCAN", "program": "dft", "energy_above_hull_meV_per_atom": 33, "magnetic_order": "none"}, "notes_on_the_results": {"notes": ["The plasma frequency is 8.84 eV along a, 8.27 along c and 8.09 along b, with a root mean square of 8.41. On their own k-mesh, these sums have 0.24 states per eV and atom at the Fermi level.", "The resistivity times λ is 8.50 × 10⁻¹⁶ Ω m² along a, 9.26 along b and 9.32 along c, with a harmonic mean of 9.01.", "The remaining notes are on the crystal's structure and ground state.", "Another structure of this formula, one from Alexandria in space group P-62m, lies 9 meV per atom below the crystal."]}, "run_times": {"this_property": ["r²SCAN single point with band energies, 4 runs (6 atoms, 540 k-points): from 17 s (bands at 156 k-points) to 31 s (bands at 320 k-points) on 4 vCPUs, summing to 92 s.", "r²SCAN single point with band energies (6 atoms, 540 k-points, bands at 1,017 k-points): 12 s on 16 vCPUs (AMD EPYC).", "BoltzTraP2, band interpolation and Boltzmann transport, 3 runs (6 atoms, 3 bands): from 8 s (156 irreducible k-points) to 13 s (1,017 irreducible k-points) on 4 vCPUs (AMD EPYC), summing to 29 s.", "Together these used 11 vCPU-minutes."]}}